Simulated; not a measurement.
{"formula": "La7Al", "space_group": "Fm-3m", "property": "orbital make-up of the electronic states", "method": {"name": "r²SCAN, with Löwdin's projections of the states", "program": "our DFT code", "known_error": "In our tests on 61 crystals, our DFT code and VASP agreed within 0.05 eV on a centre and 1 point on a share nine times in ten, but another choice of orbitals often changes a share by 10 to 60% of itself, and typically moves a centre by 0.1 eV, or by 0.3 for an early metal's d and 0.7 for a metal's p."}, "notes": ["Our DFT code projects the states on free atoms' orbitals, made orthogonal by Löwdin's method, and our own script averages over energy, so counts and shares are approximate.", "A shell's centre is the mean energy of the middle 80% of its filled states, over all its element's atoms, and its marks are the means around their 10% and 90% points. Its count includes its share of the bonds, so a formally empty shell has one too.", "Energies are from the Fermi level, and states are counted down to −12 eV, or −17 for La 5d and Al 3p. A shell may have gaps between its marks, so its centre is a mean and needn't be a level. Weight in a distant band can pull a mark far out, and the centre too.", "Densities of states are of both spins, and are converged to about 5%, except beside narrow peaks and in dips. Those at the Fermi level are averaged over about 0.1 eV, so beside a steep edge they take in its tail.", "The rest of the states lies in shells that aren't named, such as most elements' outer s, or in no orbital, as between the atoms. Most metals' empty p shells aren't projected on, so their neighbours' counts and shares take in part of that weight.", "The d shell of La is wide enough to take in part of the neighbours' states, so its weight in the filled states and at the Fermi level can be too high.", "The f shell of La is empty in the free atom, so its count is mixed in from other states, and its weight in the filled states and at the Fermi level depends much on the projection."], "values": {"filled_shells": {"La 5d": {"electrons_per_atom": 2.3, "centre_eV": -1.01, "lower_mark_eV": -2.3, "upper_mark_eV": -0.2}, "La 4f": {"electrons_per_atom": 0.1, "centre_eV": -0.63, "lower_mark_eV": -1.5, "upper_mark_eV": -0.1}, "Al 3p": {"electrons_per_atom": 2.0, "centre_eV": -1.41, "lower_mark_eV": -2.1, "upper_mark_eV": -0.5}}, "states_at_the_fermi_level_per_eV_per_atom": 1.09, "mean_states_per_eV_per_atom_in_ranges_from_the_fermi_level": {"−1.5 to 0 eV": 1.36, "−0.3 to 0 eV": 1.31, "0 to 0.3 eV": 1.5, "0 to 1.5 eV": 1.48}, "shares_at_the_fermi_level_percent": {"La 5d": 72, "La 4f": 10, "Al 3p": 8, "the rest": 10}, "states_at_the_fermi_level_per_eV_per_atom_of_its_element": {"La 5d": 0.9, "La 4f": 0.12, "Al 3p": 0.73}}, "structure": {"cell": {"a": 10.198}, "sites": [["La", "4a", 0, 0, 0], ["La", "24d", 0, 0.25, 0.25], ["Al", "4b", 0.5, 0.5, 0.5]], "relaxed_in": "r²SCAN", "starting_structure": "a calculated one from the Alexandria database"}, "ground_state": {"method": "r²SCAN", "program": "our DFT code", "energy_above_hull_meV_per_atom": 74, "magnetic_order": "none"}, "notes_on_the_results": {"notes": ["Within 1.5 eV of the Fermi level the density of states, per eV and atom and averaged over about 0.1 eV, is highest (2.01) at +0.25 eV. Within 1.5 eV of the Fermi level it is lowest (0.95) at −0.55 eV."]}, "run_times": {"this_property": ["Our DFT code, r²SCAN single point with density of states (8 atoms, 6×6×6 k-mesh, 11×11×11 k-mesh for the density of states): 35 s on 4 vCPUs (AMD EPYC)."]}}